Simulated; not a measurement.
{"formula": "LaPdSbH", "space_group": "P3m1", "property": "Mössbauer parameters", "of": {"nucleus": "121Sb"}, "method": {"name": "r²SCAN", "program": "dft", "known_error": "In our tests its isomer shifts missed 16 measured ones by 0.5 mm/s on average, and its quadrupole couplings missed 83 measured ones of various elements, three of them Sb's, by 10% in the median."}, "notes": ["The parameters are for atoms at rest. Velocities are for the γ ray of 37.13 keV. The coupling is eQVzz, for the ground level's tabulated quadrupole moment Q of −543 mb (Stone, IAEA, INDC(NDS)-0833, 2021).", "The isomer shift is against InSb, from the density at the nucleus by a straight line that is fitted to the measured shifts of 16 sites. In our tests that line put InSb itself at +0.47 mm/s, and not at zero. How well it ranks similar crystals hasn't been tested.", "Spin–orbit coupling is left out, which can move the gradients at and beside Sb. In our tests it moved some heavy elements' by next to nothing, and Bi's in Bi₂Se₃ by over half."], "structure": {"cell": {"a": 4.591, "c": 4.275}, "sites": [["La", "1a", 0, 0, 0], ["Pd", "1b", "1/3", "2/3", 0.4457], ["Sb", "1c", "2/3", "1/3", 0.5209], ["H", "1b", "1/3", "2/3", 0.0391]], "relaxed_in": "r²SCAN", "starting_structure": "a calculated one from the Alexandria database"}, "values": {"sites": {"Sb": {"isomer_shift_mm_per_s": 1.61, "quadrupole_coupling_mm_per_s": 3.45, "Vzz_1e21_V_per_m2": -7.86, "asymmetry": 0, "Vzz_axis": "along c"}}}, "ground_state": {"method": "r²SCAN", "program": "dft", "energy_above_hull_meV_per_atom": 0, "magnetic_order": "none"}, "notes_on_the_results": {"notes": ["By Löwdin's projections, Sb's valence shell holds 1.52 s and 3.74 p electrons, of which the p orbital along the axis of Vzz holds 1.28 electrons, and the two across it 1.23 each on average. These counts move charge from anions to cations, so they compare only between sites with like neighbours, and to about 0.03 electron. In our tests an imbalance of under 0.2 electron followed the gradient poorly. In a few test crystals an s electron was worth about −19 mm/s of shift, and a p electron +1."]}, "run_times": {"this_property": ["r²SCAN single point with electric field gradients, 2 runs (4 atoms): 20 s (6,156 k-points) and 40 s (15,288 k-points) on 16 vCPUs (Intel Xeon).", "r²SCAN single point (4 atoms, 3,600 k-points): 50 s on 4 vCPUs (Intel Xeon).", "Together these used 19 vCPU-minutes."]}}